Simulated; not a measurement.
{"formula": "CaIrIn", "space_group": "P-62m", "property": "plasma frequency and Fermi velocity", "method": {"name": "r²SCAN", "program": "The DFT code and BoltzTraP2 26.3.1", "known_error": "In our tests on 28 metals, its plasma frequencies missed the measured ones by 13% in the median and were mostly too high, most of all in the magnets Fe and FeSn, at 1.7 and 2.6 times the measured."}, "notes": ["BoltzTraP2 interpolated the bands from 252 irreducible k-points. The sums over the Fermi surface are at 300 K, without spin–orbit coupling. The plasma frequency is Drude's, unscreened. All electrons are taken to have one mean free path λ, which isn't calculated. Correlations that make electrons heavier are left out."], "caution": "The crystal's structure or ground state is in some doubt; see the notes after the results.", "structure": {"cell": {"a": 7.251, "c": 4.259}, "sites": [["Ca", "3f", 0.4135, 0, 0], ["Ir", "1a", 0, 0, 0], ["Ir", "2d", "1/3", "2/3", 0.5], ["In", "3g", 0.7471, 0, 0.5]], "relaxed_in": "r²SCAN", "starting_structure": "a calculated one from the Alexandria database"}, "values": {"plasma_frequency_eV": 3.78, "rms_fermi_velocity_1e5_m_per_s": 5.53, "resistivity_times_mean_free_path_1e-16_ohm_m2": 20.3, "lowest_plasma_frequency_eV": 3.38, "highest_plasma_frequency_eV": 3.96, "resistivity_times_mean_free_path_along_best_axis_1e-16_ohm_m2": 19.6, "resistivity_times_mean_free_path_along_worst_axis_1e-16_ohm_m2": 21.9}, "ground_state": {"method": "r²SCAN", "program": "dft", "energy_above_hull_meV_per_atom": 64, "magnetic_order": "none"}, "notes_on_the_results": {"notes": ["The plasma frequency is 3.96 eV in the ab plane and 3.38 along c, with a root mean square of 3.78. On their own k-mesh, these sums have 0.39 states per eV and atom at the Fermi level.", "The resistivity times λ is 19.6 × 10⁻¹⁶ Ω m² in the ab plane and 21.9 along c, with a harmonic mean of 20.3.", "The remaining notes are on the crystal's structure and ground state.", "Another structure of this formula, one built by analogy with a form of CaRhIn, in space group Pnma, lies 24 meV per atom below the crystal."]}, "run_times": {"this_property": ["r²SCAN single point with band energies (9 atoms, 324 k-points, bands at 48 k-points): 27 s on 4 vCPUs (Intel Xeon).", "r²SCAN single point with band energies, 4 runs (9 atoms, 324 k-points): from 7 s (bands at 108 k-points) to 12 s (bands at 320 k-points) on 16 vCPUs (AMD EPYC), summing to 38 s.", "BoltzTraP2, band interpolation and Boltzmann transport, 3 runs (9 atoms, 5 bands): from 5 s (48 irreducible k-points) to 7 s (252 irreducible k-points) on 4 vCPUs (Intel Xeon), summing to 17 s.", "Together these used 13 vCPU-minutes."]}}